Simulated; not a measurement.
{"film": "amorphous In–W oxide (In:W = 5:1)", "defect": "an oxygen vacancy", "series": "Oxygen vacancies in amorphous In–W oxide (In:W = 5:1), from site to site", "method": "Plane-wave PAW DFT in our DFT code, at the one k-point (¼, ¼, ¼) and at the film's own fixed lattice. r²SCAN found the structures, with the middle of a smooth cutoff at 330 eV in the searches and then at 540 eV. HSE06, DD-PBE0 and HISS are single points at those structures, at 510 eV. DD-PBE0 has 1/ε∞ = 0.258 of exact exchange, by the film's calculated ε∞, and HISS is a double range-separated hybrid. An even number of electrons was relaxed without spin, and then tested for a lower magnetic state in r²SCAN, but in the hybrids' single points only at saddles with a narrow gap, and where W has about a fifth or more of r²SCAN's highest filled level. \"HSE06, relaxed\" is no single point, but has each structure converged again in HSE06. At each charge DFT relaxed starting structures about the site, and for a full shell that stayed there a learned potential proposed more. The lowest form at the site was taken, which needn't be the lowest in the cell. Where hops were searched, it then settled, step by step, into any lower minimum that it reaches with its electrons kept, either over less than 0.2 eV or, if that minimum is no hop away, by a way no higher than its lowest hop. Values are for the settled form unless they say otherwise. No search was made for single electrons on one or two W ions, which r²SCAN may not hold. A vacancy lies at that O site of the perfect film which is left over when all O are matched to those by the least movement, so it can move while trapped electrons stay on some of the same metals. An ionised one often settles at another site, and its main level then includes that move. Annealing, which wasn't done, would let an ionised one find lower sites and the glass close up further about it, and so raise its levels. Where no other start held two electrons, some moved metals or an O by 1 to 3 Å to make room for them, and how fast such a form arises is unknown. A formation energy has the Fermi level at the conduction edge, counts O from ½O₂ and H from ½H₂ at rest, and has Kumagai and Oba's correction for a charge's images. A level (q/q′) is the Fermi level at which those charges tie. Levels are counted from the same method's conduction edge in the perfect cell, with its atoms at rest, so a negative one is in the gap and a positive one in the band. That edge is at Γ, from a 2×2×2 mesh. Electrons that spread over more than a quarter of the atoms are the band's, and give no value. Atoms' shares and charges, lengths and harmonic wavenumbers are r²SCAN's. A free energy adds the ideal gas and three modes for each atom that comes or goes, and no other change in the film's vibrations or edges. To see whether the glass itself had relaxed, each full shell's form was undone, with any missing O put back in the best of up to 25 holes. A form one hop away wasn't, and may include such a gain. It's the end of one of the lowest few hops, and others may end lower. A metal counts as bonded to O and to H within 2.65 and 2.45 Å for In and 2.55 and 2.25 Å for W. A bond to O is broken or made if it passes that by 0.15 Å on both sides. Coordinates are in Å from the O, the vacant site, the H or the middle of two H.", "film's_making": "The film is modelled by 6 cubic and periodic cells of 165 atoms, with no surface and no hydrogen of their own. They're fully oxidised (In at +3, W at +6), so no cation dopes them, and they have no carriers. A learned potential cooled each from a melt, at 30 K/ps from 1,900 to 700 K, at no pressure. Its cations began mixed at random, and cells so small can't show whether they would separate. r²SCAN relaxed the cells to zero pressure, though a cube keeps a shear stress, mostly of 1 to 2 GPa, and aged them: it put a vacancy (neutral, and +2) or a proton at each O, or a hydride beside each metal atom, relaxed, undid that and relaxed again, and kept forms that were over 0.04 eV lower with no O–O or metal–metal bond. A wider search can still find lower ones. A sputtered or ALD film isn't made so, and its structure may differ.", "known_errors": "A random sample of defects was repeated, across some tens of amorphous oxides of In or Sn with various other cations. At the same structures, 34 r²SCAN levels differed in VASP by 0.03 eV, and 70 formation energies by 0.05 (root mean squares; 2 and 4% of the gap). From each method's conduction edge, 136 levels lay on average 0.53 eV higher in r²SCAN than in the RPA with G₀W₀'s edge, and 0.38 higher in HSE06 (20 and 14% of G₀W₀'s gap). DD-PBE0's and HISS's differed from the RPA's by 2 and 4% of it (root mean squares), though their gaps are 19 and 23% wider. None of those was a one-electron level, or that of a hydroxyl's own search. The following tests are of the same methods in amorphous In–Ga–Zn oxides, and not in this film. At 34 sites r²SCAN's search was repeated with twice the effort and another seed. Of their 60 forms, 49 kept their energy within 0.05 eV. Seven came out lower, by up to 0.4 eV (about 30% of r²SCAN's gap), and four higher, by up to 0.75. Forms in five compositions were relaxed again in cells eight times as large, in r²SCAN at the lower cutoff and with no new search. Some bare vacancies then gave their electrons to the band, and fell by 0.4 to 1.5 eV (30% of r²SCAN's gap or more), so the small cell can hold forms that a film wouldn't. They were all three neutral ones whose filled level lay within 0.3 eV of the conduction edge, three of 13 from there to 0.7, and seven of nine at +1 within 0.6, but none of 13 deeper forms. With electrons kept at the defect, 39 levels moved by 0.05 eV (root mean square; 4% of that gap), and 81 formation energies by 0.06, but 20 others, in which more than five atoms move over 0.5 Å, by 0.18 (15%). Where the ionised vacancy barely stays at its site, how far it settles depends on the search. ", "lab_check": "Nothing that this method gives for defects in this film has been checked against measurements. Against six measured amorphous oxides with Sn or Mg, HSE06's gaps were on average 31% too narrow, and HISS's and DD-PBE0's 12 and 15% off (root mean squares). What follows is of the same method in oxides of In, Ga and Zn alone. We found no measured thermodynamic level or formation energy of this defect in an amorphous film, so those and their trends with composition are unchecked. In crystalline ZnO, each method makes the vacancy deep, with no stable +1 charge, as is observed. Its filled level's depth there was 32% (1.0 eV) less than its absorption peak's energy in HSE06, which misses our bar of 0.8 eV, and 9 to 11% less in DD-PBE0 and HISS. With no bar set, 53 neutral vacancies' filled levels in amorphous InGaZnO₄ were compared with the mean optical depths of states in two sorts of transistor, which were put down to vacancies only by comparison with DFT. On average HSE06's were 17 and 31% too shallow, DD-PBE0's 36 and 13% too deep, and HISS's within 15%. HSE06's gap of amorphous InGaZnO₄ is 21% under measured ones, and DD-PBE0's and HISS's are 8 to 9% over.", "cell": {"atoms": "In50 W10 O105", "side_Å": 13.16, "film's_density_g/cm³": 6.73}, "site": "cell 4, site 127 (In2W), an O that was chosen at random, apart from its cell's others, but its defect then led to a lower form of the cell, in which it needn't be a typical one", "that_O_in_the_perfect_film": {"its_metals_(and_how_many_O_each_has)": "W at 1.90 Å (6 O), In at 2.23 Å (5 O), In at 2.24 Å (5 O)", "Bader_charge_e": -1.2, "electron's_potential_energy_over_the_mean_at_O_eV": -0.31, "atoms_within_3.5_Å_xyz": "O 0.00 0.00 0.00; W -0.12 0.64 -1.79; In -1.41 -1.38 1.04; In 1.46 0.21 1.69; O -0.71 -0.97 -2.32; O 0.58 -1.78 1.84; O 0.22 2.59 -1.03; O 1.72 0.61 -2.15; O -1.91 1.29 -1.72; O -1.51 1.90 1.55; O 2.35 1.70 0.63; O -3.15 -0.44 0.30; In 1.68 -2.88 0.39; In -1.79 2.85 -0.26; O 3.05 -1.53 -0.28"}, "cell's_gap_eV": {"r²SCAN": 1.9, "HSE06": 2.89, "DD-PBE0": 3.68, "HISS": 3.78, "HSE06, relaxed": 2.94}, "calculated_static_permittivity_in_the_correction": 15.1, "charges": [{"charge": "+2", "starting_structures": "22, of which 22 went to another place or bonding", "has_settled_at_another_O_site": {"its_metals_(and_how_many_O_each_has)": "W at 1.79 Å (6 O), In at 2.22 Å (5 O)", "Bader_charge_e": -1.12, "electron's_potential_energy_over_the_mean_at_O_eV": -0.33}, "from_the_chosen_site_Å": 2.61, "film's_change": {"furthest_move": "O by 1.72 Å", "move_over_0.5_Å": "2 O and 1 In", "bonds_broken": "3 In–O and 1 W–O", "bonds_made": "3 In–O"}, "atoms_within_3.5_Å_xyz": "O 0.53 0.40 1.56; W 0.68 1.86 0.48; O 2.05 -1.23 -0.27; O 0.59 1.88 -1.42; O -1.19 2.13 0.47; In 0.52 -1.95 -1.48; O -0.76 -2.48 0.06; O -0.98 -0.75 -2.34; In -2.56 -1.54 -0.33; O 2.51 1.68 0.16; In 2.03 -1.27 1.90; In -0.52 1.12 -3.10; In -0.74 -0.43 3.37", "formation_energy_eV": {"r²SCAN": 2.66, "HSE06": 2.9, "DD-PBE0": 3.62, "HISS": 4.01, "HSE06, relaxed": 3.0}, "of_which_the_images'_correction_in_r²SCAN_eV": 0.37}, {"charge": "+1", "starting_structures": "5, of which 5 gave electrons to the conduction band", "no_form": "r²SCAN found none here, and the hybrids weren't tried."}, {"charge": "0", "starting_structures": "32, of which 15 gave electrons to the conduction band", "trapped_electrons": {"of_the_highest_filled_level": "In with 3 O has 21% (and gains 0.61 e), In with 4 O has 17% (and gains 0.49 e)", "closest_of_those_metals": "In–In at 2.85 Å, against 3.50 in the perfect film"}, "film's_change": {"furthest_move": "In by 1.23 Å", "move_over_0.5_Å": "2 In, 4 O and 1 W", "bonds_broken": "5 In–O", "bonds_made": "4 In–O"}, "atoms_within_3.5_Å_xyz": "In -1.32 -1.48 0.76; In 1.14 -2.18 -0.50; O -1.34 1.67 1.45; O 0.50 -1.33 2.22; In 1.72 0.36 2.01; O -1.81 1.19 -1.60; W -0.15 1.18 -2.45; O 2.19 1.61 0.53; O 0.23 2.63 -1.11; O 1.69 0.84 -2.47; O -0.53 -0.46 -3.11; O -3.18 -0.55 0.14; In -1.73 2.84 -0.23; O 3.09 -1.42 -0.43", "trapped_electrons'_Kohn–Sham_level_eV": {"r²SCAN": -1.04, "HSE06": -1.6, "DD-PBE0": -2.34, "HISS": -2.11, "HSE06, relaxed": -1.65}, "formation_energy_eV": {"r²SCAN": 3.52, "HSE06": 3.34, "DD-PBE0": 3.37, "HISS": 3.87, "HSE06, relaxed": 3.33}}], "level_(+2/0)_from_the_conduction_edge_eV": {"r²SCAN": 0.43, "HSE06": 0.22, "DD-PBE0": -0.13, "HISS": -0.07, "HSE06, relaxed": 0.17}, "stable_charge_at_the_conduction_edge,_before_any_hop": {"r²SCAN": "+2", "HSE06": "+2", "DD-PBE0": "0", "HISS": "0", "HSE06, relaxed": "+2"}, "those_methods_agree_on_it": false, "notes": ["Adding this defect and undoing it lowered the cell by 1.06 eV in r²SCAN, so the search began again from the lower cell, in which the chosen O may have moved, and all values are counted from that.", "At charge 0, the film doesn't go back once the defect is undone, but in r²SCAN stays 0.13 eV over where it began."], "note_on_the_runs": "A run of rough relaxations has up to four, with the time of all and the steps of the longest.", "run_times": ["rough r²SCAN relaxations of a search, in our DFT code, 83 runs (164 to 165 atoms): 79 to 2,671 s each on 4 vCPUs (AMD EPYC, AMD EPYC 9755, Intel Xeon).", "relaxations with a learned potential, and not DFT, 3 runs (164 atoms): 7 to 9 s each on one shared H100.", "r²SCAN relaxation and single point, in our DFT code, 7 runs (164 to 165 atoms): 223 to 886 s each on 8 vCPUs (AMD EPYC, Intel Xeon).", "single points in HSE06, DD-PBE0, HISS, with the search for lower states, in our DFT code, 3 runs (164 to 165 atoms): 43 to 56 s each on one H100.", "HSE06 relaxation and single point, in our DFT code, 3 runs (164 to 165 atoms): 23 to 29 s each on one H100.", "the molecule O₂ in each method, in our DFT code (2 atoms): 322 s on 8 vCPUs (Intel Xeon).", "r²SCAN force constants by finite differences, in our DFT code (165 atoms): 240 s on 8 vCPUs (AMD EPYC 9755).", "single points in r²SCAN, HSE06, DD-PBE0, HISS, with the search for lower states, in our DFT code (165 atoms): 136 s on one H100.", "single points in HSE06, with the search for lower states, in our DFT code (165 atoms): 43 s on one H100."]}